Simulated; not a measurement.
{"formula": "TaV2O6", "space_group": "Amm2", "property": "Raman spectrum", "method": {"name": "harmonic modes at Γ, from force constants by displacements in r²SCAN+U", "program": "The DFT code, with our own scripts for the modes and their symmetries", "known_error": "In our tests on 11 magnets with a gap, ten of them with a U, half of 62 measured Raman lines were met within 1.2%, and nine in ten within 3.8%."}, "notes": ["Only a few kinds of bond are examined in naming a mode's motion, so it may also stretch others.", "Scattering by magnons is left out.", "The values leave out spin–orbit coupling.", "The remaining notes are on the crystal's structure and ground state.", "In our tests on oxides, the gap in r²SCAN with a U missed measured ones by 0.5 eV on average, and was about as often too wide as too narrow.", "r²SCAN+U can choose the wrong magnetic order, or give one to a crystal that really has none.", "With a U, an order of the d orbitals can distort a crystal far more than it really does."], "values": {"lines_allowed_by_symmetry": 51, "strongest_line_cm-1": null, "strongest_line_percent_of_area": null, "strongest_line_efficiency_1e-9_per_cm_per_sr": null, "total_efficiency_1e-9_per_cm_per_sr": null, "lines": [{"frequency_cm-1": 71, "symmetry": "B2", "kinetic_energy_and_motion": "Ta 84%"}, {"frequency_cm-1": 94, "symmetry": "A1", "kinetic_energy_and_motion": "Ta 82%"}, {"frequency_cm-1": 123, "symmetry": "B1", "kinetic_energy_and_motion": "Ta 73%, V 20%"}, {"frequency_cm-1": 149, "symmetry": "B2", "kinetic_energy_and_motion": "O 97%"}, {"frequency_cm-1": 181, "symmetry": "A2", "kinetic_energy_and_motion": "V 83%, O 17%"}, {"frequency_cm-1": 185, "symmetry": "B1", "kinetic_energy_and_motion": "V 75%, O 19%"}, {"frequency_cm-1": 202, "symmetry": "B1", "kinetic_energy_and_motion": "O 42%, Ta 36%, V 23%"}, {"frequency_cm-1": 209, "symmetry": "B2", "kinetic_energy_and_motion": "Ta 48%, O 39%"}, {"frequency_cm-1": 216, "symmetry": "A1", "kinetic_energy_and_motion": "Ta 46%, O 42%"}, {"frequency_cm-1": 236, "symmetry": "B2", "kinetic_energy_and_motion": "O 95%"}, {"frequency_cm-1": 239, "symmetry": "A2", "kinetic_energy_and_motion": "O 98%"}, {"frequency_cm-1": 257, "symmetry": "B1", "kinetic_energy_and_motion": "V 57%, O 32%"}, {"frequency_cm-1": 274, "symmetry": "B2", "kinetic_energy_and_motion": "O 89%"}, {"frequency_cm-1": 280, "symmetry": "B1", "kinetic_energy_and_motion": "V 70%, O 23%"}, {"frequency_cm-1": 304, "symmetry": "A1", "kinetic_energy_and_motion": "V 50%, O 46%"}, {"frequency_cm-1": 305, "symmetry": "B2", "kinetic_energy_and_motion": "O 54%, V 44%"}, {"frequency_cm-1": 305, "symmetry": "A2", "kinetic_energy_and_motion": "V 99%"}, {"frequency_cm-1": 305, "symmetry": "A1", "kinetic_energy_and_motion": "O 92%"}, {"frequency_cm-1": 322, "symmetry": "A2", "kinetic_energy_and_motion": "O 92%"}, {"frequency_cm-1": 325, "symmetry": "B1", "kinetic_energy_and_motion": "O 52%, V 44%"}, {"frequency_cm-1": 332, "symmetry": "A1", "kinetic_energy_and_motion": "V 68%, O 27%"}, {"frequency_cm-1": 339, "symmetry": "B1", "kinetic_energy_and_motion": "O 59%, V 38%; stretches V–O"}, {"frequency_cm-1": 341, "symmetry": "A1", "kinetic_energy_and_motion": "V 74%, O 21%"}, {"frequency_cm-1": 341, "symmetry": "B2", "kinetic_energy_and_motion": "V 69%, O 22%"}, {"frequency_cm-1": 363, "symmetry": "A2", "kinetic_energy_and_motion": "O 100%"}, {"frequency_cm-1": 382, "symmetry": "A1", "kinetic_energy_and_motion": "V 96%; stretches V–O"}, {"frequency_cm-1": 389, "symmetry": "B2", "kinetic_energy_and_motion": "O 98%"}, {"frequency_cm-1": 405, "symmetry": "B1", "kinetic_energy_and_motion": "O 95%; stretches V–O"}, {"frequency_cm-1": 414, "symmetry": "A1", "kinetic_energy_and_motion": "O 86%; stretches V–O"}, {"frequency_cm-1": 422, "symmetry": "B2", "kinetic_energy_and_motion": "O 97%"}, {"frequency_cm-1": 424, "symmetry": "A2", "kinetic_energy_and_motion": "O 95%; stretches V–O"}, {"frequency_cm-1": 430, "symmetry": "B1", "kinetic_energy_and_motion": "O 95%; stretches V–O"}, {"frequency_cm-1": 440, "symmetry": "B2", "kinetic_energy_and_motion": "O 100%"}, {"frequency_cm-1": 458, "symmetry": "B1", "kinetic_energy_and_motion": "O 89%; stretches V–O"}, {"frequency_cm-1": 472, "symmetry": "A2", "kinetic_energy_and_motion": "O 100%; stretches V–O"}, {"frequency_cm-1": 483, "symmetry": "A1", "kinetic_energy_and_motion": "O 90%; stretches V–O"}, {"frequency_cm-1": 496, "symmetry": "B2", "kinetic_energy_and_motion": "O 94%; stretches V–O"}, {"frequency_cm-1": 508, "symmetry": "B1", "kinetic_energy_and_motion": "O 96%; stretches V–O"}, {"frequency_cm-1": 525, "symmetry": "A1", "kinetic_energy_and_motion": "O 94%; stretches V–O and Ta–O"}, {"frequency_cm-1": 526, "symmetry": "B2", "kinetic_energy_and_motion": "O 87%; stretches Ta–O and V–O"}, {"frequency_cm-1": 538, "symmetry": "B1", "kinetic_energy_and_motion": "O 87%; stretches V–O"}, {"frequency_cm-1": 553, "symmetry": "A1", "kinetic_energy_and_motion": "O 94%; stretches V–O and Ta–O"}, {"frequency_cm-1": 565, "symmetry": "A1", "kinetic_energy_and_motion": "O 87%; stretches V–O"}, {"frequency_cm-1": 576, "symmetry": "A2", "kinetic_energy_and_motion": "O 97%; stretches Ta–O and V–O"}, {"frequency_cm-1": 618, "symmetry": "B1", "kinetic_energy_and_motion": "O 96%; stretches V–O and Ta–O"}, {"frequency_cm-1": 624, "symmetry": "B1", "kinetic_energy_and_motion": "O 96%; stretches V–O"}, {"frequency_cm-1": 630, "symmetry": "A1", "kinetic_energy_and_motion": "O 95%; stretches Ta–O"}, {"frequency_cm-1": 658, "symmetry": "A1", "kinetic_energy_and_motion": "O 98%; stretches Ta–O and V–O"}, {"frequency_cm-1": 691, "symmetry": "B1", "kinetic_energy_and_motion": "O 88%; stretches Ta–O"}, {"frequency_cm-1": 803, "symmetry": "A1", "kinetic_energy_and_motion": "O 99%; stretches Ta–O and V–O"}, {"frequency_cm-1": 825, "symmetry": "A1", "kinetic_energy_and_motion": "O 97%; stretches Ta–O and V–O"}], "optical_modes_by_where_symmetry_allows_them": {"Raman": "8A2", "Raman and infrared": "16A1 + 15B1 + 12B2"}}, "structure": {"cell": {"a": 9.049, "b": 6.5, "c": 6.526}, "sites": [["Ta", "2a", 0, 0, 0], ["Ta", "2b", 0.5, 0, 0.4671], ["V", "4c", 0.1658, 0, 0.4961], ["V", "4c", 0.3328, 0, 0.9718], ["O", "2a", 0, 0, 0.2915], ["O", "2a", 0, 0, 0.684], ["O", "4c", 0.3346, 0, 0.2878], ["O", "4c", 0.3391, 0, 0.697], ["O", "4e", 0.5, 0.195, 0.9948], ["O", "8f", 0.1686, 0.1967, 0.9867]], "relaxed_in": "r²SCAN+U (U = 1 eV on V)", "starting_structure": "a calculated one from the Alexandria database"}, "ground_state": {"method": "r²SCAN+U", "program": "dft", "energy_above_hull_meV_per_atom": 7, "magnetic_order": "ferromagnetic"}, "notes_on_the_results": {"notes": ["The lines' areas aren't calculated. The DFT code gives a magnet's only in a GGA, and in PBEsol without a U this one has no gap, or almost none.", "A separate calculation of its harmonic spectrum, by frozen waves, found no imaginary mode at its own wavevectors.", "The remaining notes are on the crystal's structure and ground state.", "The crystal's relaxation began in space group P4_2/mnm with 18 atoms in the primitive cell, and didn't keep that symmetry."]}, "run_times": {"this_property": ["r²SCAN+U finite-difference Γ-point phonons with their ground state (18 atoms, 192 k-points, spin-polarised): 32 min on 16 vCPUs (Intel Xeon).", "PBEsol single point (18 atoms, 48 k-points, spin-polarised): 21 s on 4 vCPUs (Intel Xeon).", "Together these used 8.5 vCPU-hours."]}}